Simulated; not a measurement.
{"formula": "Y6SbTe2Se3", "space_group": "C2/m", "property": "plasma frequency and Fermi velocity", "method": {"name": "r²SCAN+rVV10", "program": "The DFT code and BoltzTraP2 26.3.1", "known_error": "In our tests on 28 metals, its plasma frequencies missed the measured ones by 13% in the median and were mostly too high, most of all in the magnets Fe and FeSn, at 1.7 and 2.6 times the measured."}, "notes": ["BoltzTraP2 interpolated the bands from 12530 irreducible k-points. The sums over the Fermi surface are at 300 K, without spin–orbit coupling. The plasma frequency is Drude's, unscreened. All electrons are taken to have one mean free path λ, which isn't calculated. Correlations that make electrons heavier are left out."], "structure": {"cell": {"a": 7.273, "b": 12.573, "c": 7.322, "beta": 109.3}, "sites": [["Y", "4i", 0.23, 0, 0.7206], ["Y", "8j", 0.2464, 0.3372, 0.7234], ["Sb", "2a", 0, 0, 0], ["Te", "4g", 0, 0.3343, 0], ["Se", "2d", 0, 0.5, 0.5], ["Se", "4h", 0, 0.1707, 0.5]], "relaxed_in": "r²SCAN+rVV10", "starting_structure": "a calculated one from the Alexandria database"}, "values": {"plasma_frequency_eV": 3.35, "rms_fermi_velocity_1e5_m_per_s": 5.29, "resistivity_times_mean_free_path_1e-16_ohm_m2": 24.8, "lowest_plasma_frequency_eV": 2.58, "highest_plasma_frequency_eV": 3.68, "resistivity_times_mean_free_path_along_best_axis_1e-16_ohm_m2": 20.6, "resistivity_times_mean_free_path_along_worst_axis_1e-16_ohm_m2": 39.0}, "ground_state": {"method": "r²SCAN+rVV10", "program": "dft", "energy_above_hull_meV_per_atom": 27, "magnetic_order": "none"}, "notes_on_the_results": {"notes": ["The plasma frequency is 3.68 eV along b, 3.66 at 7° from a and 2.58 at 7° from the normal to the ab plane, with a root mean square of 3.35. On their own k-mesh, these sums have 0.40 states per eV and atom at the Fermi level.", "The resistivity times λ is 20.6 × 10⁻¹⁶ Ω m² along b, 21.4 at 6° from a and 39.0 at 6° from the normal to the ab plane, with a harmonic mean of 24.8."]}, "run_times": {"this_property": ["r²SCAN+rVV10 single point with band energies, 19 runs (12 atoms, 160 k-points): from 14 s (bands at 77 k-points) to 96 s (bands at 1,790 k-points) on 16 vCPUs (AMD EPYC), summing to 18 min.", "BoltzTraP2, band interpolation and Boltzmann transport, 4 runs (12 atoms, 5 bands): from 3 s (77 irreducible k-points) to 8 s (1,411 irreducible k-points) on 4 vCPUs (Intel Xeon), summing to 18 s.", "BoltzTraP2, band interpolation and Boltzmann transport, 2 runs (12 atoms, 5 bands): 35 s (4,057 irreducible k-points) and 7.1 min (12,530 irreducible k-points) on 32 vCPUs (Intel Xeon).", "Together these used 8.9 vCPU-hours."]}}